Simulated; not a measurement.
{"formula": "Cs2SrCaF6", "space_group": "P4/mmm", "property": "relaxed structure and formation energy", "method": {"name": "r²SCAN", "program": "dft", "known_error": "On oxides and halides in our tests, it missed measured formation enthalpies by 0.07 eV per atom and volumes by 1% on average. Its competing phases and elements may have used any of our builds. Put on one zero, their energies agreed within 0.13 meV per atom in nine of ten, but about one magnetic run in fifty ended in another state."}, "notes": ["A learned potential took the relaxation's first steps, and DFT finished it. No distortion of lower symmetry was looked for, except any that an order of spins or orbitals brings, so the crystal may be unstable against one.", "The hull is built from a list of measured and predicted phases of these elements, in the same method. Most of those were relaxed by a learned potential and then loosely by DFT, which in a few left the potential's cell as it was.", "A label such as F1 counts that element's sites, in the structure's order.", "The formation energy is relative to bcc Cs, fcc Sr (ferromagnetic in r²SCAN, unlike the real metal; the moments lower that metal by about 8 meV per Sr atom), fcc Ca and F₂ molecules.", "Our list of phases has no other structure of this formula, so none was compared.", "The gap of a halide in r²SCAN is typically 25 to 35% too narrow, by our tests."], "values": {"formation_energy_eV_per_atom": -3.696, "energy_above_hull_meV_per_atom": 21, "cohesive_energy_eV_per_atom": 4.75, "band_gap_eV": 7.46, "gap_is_direct": true, "least_direct_gap_eV": 7.46, "density_g_per_cm3": 4.2, "volume_Å3_per_atom": 20.05, "magnetic_order": "none", "dimensions_of_bonding": 3, "is_polar": false, "nearest_neighbours_Å": {"Ca–F": 2.22, "Sr–F": 2.33, "Cs–F": 3.23}, "neighbours": {"Cs": "12 F (4 at 3.23, 4 at 3.29 and 4 at 3.33 Å) [CsF₁₂ cuboctahedron]", "Sr": "6 F (4 at 2.33 and 2 at 2.42 Å) [SrF₆ octahedron]", "Ca": "6 F (2 at 2.22 and 4 at 2.33 Å) [CaF₆ octahedron]", "F1": "2 Ca at 2.33 Å (180° apart) and 4 Cs at 3.23 Å", "F2": "2 Sr at 2.33 Å (180° apart) and 4 Cs at 3.33 Å", "F3": "1 Ca at 2.22 Å, 1 Sr at 2.42 Å and 4 Cs at 3.29 Å"}, "shortest_distances_of_other_pairs_Å": {"Cs–Ca": 3.98}, "lowest_mixture_of_other_formulas": [{"formula": "Cs2CaF4", "space_group": "I4/mmm", "share_of_atoms": 0.7, "formation_energy_eV_per_atom": -3.493, "structure_is_from": "the Materials Project"}, {"formula": "SrF2", "space_group": "Fm-3m", "share_of_atoms": 0.3, "formation_energy_eV_per_atom": -4.24, "structure_is_from": "the Materials Project"}], "energy_above_that_mixture_meV_per_atom": 21}, "structure": {"cell": {"a": 4.653, "c": 9.263}, "sites": [["Cs", "2g", 0, 0, 0.2575], ["Sr", "1c", 0.5, 0.5, 0], ["Ca", "1d", 0.5, 0.5, 0.5], ["F", "2e", 0, 0.5, 0.5], ["F", "2f", 0, 0.5, 0], ["F", "2h", 0.5, 0.5, 0.2608]], "relaxed_in": "r²SCAN", "before_relaxation": {"source": "a calculated one from the Alexandria database", "space_group": "P4/mmm", "cell": {"a": 4.715, "c": 9.382}, "sites": [["Cs", "2g", 0, 0, 0.258], ["Sr", "1c", 0.5, 0.5, 0], ["Ca", "1d", 0.5, 0.5, 0.5], ["F", "2e", 0, 0.5, 0.5], ["F", "2f", 0, 0.5, 0], ["F", "2h", 0.5, 0.5, 0.2609]]}}, "notes_on_the_results": {"notes": ["Through its 6 F, Sr shares corners with 4 Sr (Sr–F–Sr 180°) and 2 Ca. Through its 6 F, Ca shares corners with 2 Sr and 4 Ca (Ca–F–Ca 180°). That count leaves out Cs.", "No moments survive from a start with parallel spins.", "The band gap is direct, at Γ."]}, "run_times": {"relaxation_and_ground_state": ["The learned potential PET-MAD, first guess at the structure, which DFT may not use (10 atoms): 9 s on 4 vCPUs (Intel Xeon).", "r²SCAN single point, 2 runs (10 atoms): 8 s (192 k-points) and 12 s (75 k-points, spin-polarised) on 4 vCPUs (Intel Xeon).", "r²SCAN relaxation (10 atoms, 75 k-points, 3 steps): 13 s on 4 vCPUs (Intel Xeon).", "r²SCAN single point with band energies, 2 runs (10 atoms, 75 k-points): 5 s (bands at 3 k-points) and 20 s (bands at 58 k-points) on 4 vCPUs (Intel Xeon).", "Together these used 4.5 vCPU-minutes."]}}